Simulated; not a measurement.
{"formula": "GaAs", "crystal": "GaAs", "space_group": "F-43m", "property": "how much a point defect lowers the lattice thermal conductivity", "of": {"defect": "Sn on Ga's site", "site": "4a (0, 0, 0)", "charge": 1, "unpaired_electrons": 0, "guest's_distance_from_that_site_in_r²SCAN_Å": 0.0, "masses_amu": {"Sn": 118.7, "Ga": 69.7}, "1e20_per_cm3_as_percent_of_the_atoms": 0.23}, "series": ["Defects on Ga's site in GaAs, at a charge of +1, as scatterers of heat", "Sn on Ga's site in GaAs, at each charge, as a scatterer of heat", "Sn on Ga's site in different crystals, at a charge of +1, as a scatterer of heat"], "method": {"programs": "VASP 6.6.1 for the forces, phono3py 4.13 for three-phonon scattering and the Boltzmann equation, FourPhonon 1.3 for four-phonon scattering, and our own scripts for the sum over the three lowest branches, isotope scattering (by Tamura's formula), relaxations, force constants and T-matrix", "steps": ["The defect's spin and starting structure were taken from a separate search of ours in VASP, among several structures. By that search's energies in r²SCAN, set against HSE06's band edges, this is its stable charge for Fermi levels from 0 to 1.35 eV above the valence-band top, in a gap of 1.36 eV.", "It was relaxed in r²SCAN in supercells of 64 and 216 sites, and from r²SCAN's structure in HSE06 and in PBEsol in 64, each at that method's own lattice constants, in a uniform background charge. Since one k-point can distort a defect in the small supercell, r²SCAN relaxed it there with 4 symmetric ones, and the force that one alone then leaves was taken out of the other two methods' relaxations. Its distances and stretching constants are given for the large supercell in r²SCAN, and for the small one in the other two.", "In each of those, force constants were calculated for the guest and its first neighbours, and for any far-moved or spin-bearing atoms and their neighbours, by moves of ±0.02 Å, with symmetry used for equivalent atoms. In r²SCAN's small supercell that was done for the nearest 17 atoms, out to about the second neighbours, and every method takes the outer ones' part from there. HSE06 and PBEsol take the change from the small supercell to the large one from r²SCAN. Further out, to about 11 Å, the change in the force constants comes from the defect's strain and the pure crystal's third-order constants.", "Each phonon's rate of scattering is the T-matrix's, which holds to all orders for one defect in an endless crystal (after Mingo and others, 2010). It's averaged over the defect's orientations, multiplied by the concentration, and added to the phonon's other rates. A rate that is given for a frequency is a weighted mean over the phonons within about 12% of it, each scaled to it as the fourth power (or within about 20% and as the square, for the pure crystal's). So near a sharp resonance it can be far from the rate at that very frequency. Mass and bonds interfere, so their separate parts don't add up to the whole. A resonance here is a frequency at which one scattering channel's phase shift rises through an odd multiple of π/2, where that channel scatters as strongly as it can. It may be sharp or very broad, and is counted only if the shift goes on by at least 0.1π before it falls back. The shifts are found with the crystal's spectrum smoothed over about 0.2% of its highest frequency, so a resonance that needs a sharper feature of that spectrum, such as a flat band's edge, isn't counted. In 200 tests on coarser grids of frequencies and wavevectors, 96% gave the same result within 3%. In the others the lowest resonance moved by up to 60%, or was found on only one grid.", "The pure crystal was relaxed in each method, at 0 K and with no thermal expansion. HSE06's was relaxed in r²SCAN with the hybrid's change in the forces and stress added, as found in a supercell of 64 atoms.", "Its harmonic force constants come from moving each atom by ±0.02 Å, in r²SCAN in a supercell of 216 atoms. HSE06's and PBEsol's are those, plus the method's own difference from r²SCAN in 64 atoms. Each supercell has one k-point, away from Γ, and a cutoff of 420 eV. The host's Ga has its d shell in the PAW core. The dipoles' long-range part has VASP's Born charges in PBEsol, and the electronic permittivity in r²SCAN from our DFT code. It's multiplied by 1.01 in HSE06 and 0.88 in PBEsol, as fitted to their distant force constants.", "Its third- and fourth-order constants were fitted to the forces in small, randomly shaken supercells, in r²SCAN and in PBEsol. HSE06 has no fit of its own. It takes r²SCAN's, with the third order multiplied by 1.03, the ratio of the two methods' cubic forces in one shaken supercell.", "The conductivity is the lattice's alone, with three-phonon, four-phonon and natural isotope scattering, and is a mean over directions unless one is named. Relaxation times were summed over a mesh of 29,791 wavevectors, except in the three lowest branches, which our own script summed over 6,000 distinct ones that crowd towards Γ. There the three- and four-phonon rates are interpolated, with the three-phonon ones near Γ calculated on meshes two and four times as fine. For longer waves than were calculated, both are taken to fall as the square of the frequency. What the full solution of the Boltzmann equation adds to the relaxation times' result was taken from a mesh of 9,261 wavevectors, and the tunnelling between branches was added."], "known_error": "This method missed our pass mark against measurements at 300 K. For 11 impurities that give few free carriers, r²SCAN's added thermal resistivity is typically off by a factor of 1.6, either way, where the mark was 1.5. The worst three are off by 2.5 to 3, and the conductivity itself typically by 22%. Of 21 pairs of their samples that differ clearly, 15 are in the right order. A twelfth impurity gave no result. It's much worse for dopants that give free carriers. For five in Si, 3C-SiC and GaN, the measured added resistivity is typically four times r²SCAN's, and can be far more, probably because the carriers' own scattering is left out. So these values aren't those of a crystal with that many free carriers. The change in the force constants is cut off beyond the nearest atoms, in every method alike. Against r²SCAN's own forces for a frozen sound wave, on ten dopants, that put the bonds' part of the scattering off by about 10% in the middle of the acoustic band, and by a typical factor of 1.5 (2.7 at worst) at the lowest frequencies tested, either way. Against published calculations of 12 defects, r²SCAN's added resistivity is within 40% for nine. For three shallow dopants it's about two to four times smaller than theirs, which we haven't explained."}, "results": {"r²SCAN": {"mean_conductivity_at_300_K_without_free_carriers_W_per_m_K": {"pure": 43.2, "1e17 per cm³": 43.1, "1e18 per cm³": 43.0, "1e19 per cm³": 42.1, "1e20 per cm³": 35.4, "1e21 per cm³": 19.9}, "defects_per_cm3_that_lower_it_by": {"a tenth": 4.6e+19, "half": 7.8e+20}, "with_1e20_defects_per_cm3": {"fall_at_300_K_percent": 18, "added_thermal_resistivity_at_300_K_m_K_per_kW": 5.1, "conductivity_at_300_K_with_part_of_the_scattering_W_per_m_K": {"the change of mass alone": 36.3, "the change of the bonds alone": 41.1}, "other_conductivities_W_per_m_K": {"at 200 K": {"pure": 70.5, "with_defects": 52.9}, "at 400 K": {"pure": 30.7, "with_defects": 26.5}, "at 600 K": {"pure": 19.0, "with_defects": 17.3}, "with boundaries that limit free paths to 20 nm, at 300 K": {"pure": 7.19, "with_defects": 6.48}, "with boundaries that limit free paths to 100 nm, at 300 K": {"pure": 16.6, "with_defects": 13.9}, "with boundaries that limit free paths to 1000 nm, at 300 K": {"pure": 31.2, "with_defects": 25.1}}, "below_which_half_of_the_heat_is_carried_by_relaxation_times_at_300_K": {"frequency_THz": {"pure": 1.8}, "free_path_nm": {"pure": 190}}, "mean_scattering_rates_of_phonons_at_300_K_per_ns": {"0.5 THz": {"by_the_defects": 0.007, "by_their_mass_alone": 0.0057, "by_their_bonds_alone": 0.0013, "in_the_pure_crystal": 2.2}, "1 THz": {"by_the_defects": 0.16, "by_their_mass_alone": 0.13, "by_their_bonds_alone": 0.029, "in_the_pure_crystal": 4.8}, "1.5 THz": {"by_the_defects": 1.8, "by_their_mass_alone": 1.4, "by_their_bonds_alone": 0.24, "in_the_pure_crystal": 9.0}, "2 THz": {"by_the_defects": 21, "by_their_mass_alone": 14, "by_their_bonds_alone": 2.3, "in_the_pure_crystal": 30}, "3 THz": {"by_the_defects": 13, "by_their_mass_alone": 10, "by_their_bonds_alone": 4.5, "in_the_pure_crystal": 49}, "4 THz": {"by_the_defects": 3.0, "by_their_mass_alone": 2.3, "by_their_bonds_alone": 0.23, "in_the_pure_crystal": 85}}}, "lowest_resonance": "none up to 4.7 THz, below which over 90% of the pure crystal's heat is carried", "the_guest's_neighbours": [{"to": "4 As", "distance_Å": 2.6, "stretching_constant_eV_per_Å2": 6.8}], "Ga's_neighbours_in_the_pure_crystal": [{"to": "4 As", "distance_Å": 2.46, "stretching_constant_eV_per_Å2": 5.9}], "principal_stiffnesses_against_moving_that_atom_alone_eV_per_Å2": {"Sn": [11.4, 11.4, 11.4], "Ga in the pure crystal": [9.6, 9.6, 9.6]}}, "HSE06": {"mean_conductivity_at_300_K_without_free_carriers_W_per_m_K": {"pure": 46.9, "1e17 per cm³": 46.9, "1e18 per cm³": 46.8, "1e19 per cm³": 45.6, "1e20 per cm³": 38.1, "1e21 per cm³": 21.3}, "defects_per_cm3_that_lower_it_by": {"a tenth": 4.3e+19, "half": 7.4e+20}, "with_1e20_defects_per_cm3": {"fall_at_300_K_percent": 19, "added_thermal_resistivity_at_300_K_m_K_per_kW": 4.9, "conductivity_at_300_K_with_part_of_the_scattering_W_per_m_K": {"the change of mass alone": 39.1, "the change of the bonds alone": 44.6}, "other_conductivities_W_per_m_K": {"at 200 K": {"pure": 76.5, "with_defects": 56.8}, "at 400 K": {"pure": 33.4, "with_defects": 28.6}, "at 600 K": {"pure": 20.8, "with_defects": 18.8}, "with boundaries that limit free paths to 20 nm, at 300 K": {"pure": 7.42, "with_defects": 6.66}, "with boundaries that limit free paths to 100 nm, at 300 K": {"pure": 17.3, "with_defects": 14.4}, "with boundaries that limit free paths to 1000 nm, at 300 K": {"pure": 33.3, "with_defects": 26.5}}, "below_which_half_of_the_heat_is_carried_by_relaxation_times_at_300_K": {"frequency_THz": {"pure": 1.8}, "free_path_nm": {"pure": 220}}, "mean_scattering_rates_of_phonons_at_300_K_per_ns": {"0.5 THz": {"by_the_defects": 0.0067, "by_their_mass_alone": 0.0054, "by_their_bonds_alone": 0.0012, "in_the_pure_crystal": 1.9}, "1 THz": {"by_the_defects": 0.15, "by_their_mass_alone": 0.12, "by_their_bonds_alone": 0.027, "in_the_pure_crystal": 4.4}, "1.5 THz": {"by_the_defects": 1.6, "by_their_mass_alone": 1.2, "by_their_bonds_alone": 0.21, "in_the_pure_crystal": 7.9}, "2 THz": {"by_the_defects": 20, "by_their_mass_alone": 13, "by_their_bonds_alone": 2.0, "in_the_pure_crystal": 27}, "3 THz": {"by_the_defects": 14, "by_their_mass_alone": 10, "by_their_bonds_alone": 4.9, "in_the_pure_crystal": 50}, "4 THz": {"by_the_defects": 2.9, "by_their_mass_alone": 2.1, "by_their_bonds_alone": 0.23, "in_the_pure_crystal": 70}}}, "lowest_resonance": "none up to 4.8 THz, below which over 90% of the pure crystal's heat is carried", "the_guest's_neighbours": [{"to": "4 As", "distance_Å": 2.59, "stretching_constant_eV_per_Å2": 7.2}], "Ga's_neighbours_in_the_pure_crystal": [{"to": "4 As", "distance_Å": 2.45, "stretching_constant_eV_per_Å2": 6.1}], "principal_stiffnesses_against_moving_that_atom_alone_eV_per_Å2": {"Sn": [11.8, 11.8, 11.8], "Ga in the pure crystal": [10.0, 10.0, 10.0]}}, "PBEsol": {"mean_conductivity_at_300_K_without_free_carriers_W_per_m_K": {"pure": 36.9, "1e17 per cm³": 36.9, "1e18 per cm³": 36.8, "1e19 per cm³": 36.0, "1e20 per cm³": 30.6, "1e21 per cm³": 18.2}, "defects_per_cm3_that_lower_it_by": {"a tenth": 4.8e+19, "half": 9.6e+20}, "with_1e20_defects_per_cm3": {"fall_at_300_K_percent": 17, "added_thermal_resistivity_at_300_K_m_K_per_kW": 5.6, "conductivity_at_300_K_with_part_of_the_scattering_W_per_m_K": {"the change of mass alone": 31.4, "the change of the bonds alone": 35.5}, "other_conductivities_W_per_m_K": {"at 200 K": {"pure": 61.0, "with_defects": 46.4}, "at 400 K": {"pure": 26.2, "with_defects": 22.8}, "at 600 K": {"pure": 16.1, "with_defects": 14.7}, "with boundaries that limit free paths to 20 nm, at 300 K": {"pure": 6.14, "with_defects": 5.58}, "with boundaries that limit free paths to 100 nm, at 300 K": {"pure": 13.6, "with_defects": 11.6}, "with boundaries that limit free paths to 1000 nm, at 300 K": {"pure": 25.8, "with_defects": 21.0}}, "below_which_half_of_the_heat_is_carried_by_relaxation_times_at_300_K": {"frequency_THz": {"pure": 1.6}, "free_path_nm": {"pure": 250}}, "mean_scattering_rates_of_phonons_at_300_K_per_ns": {"0.5 THz": {"by_the_defects": 0.0089, "by_their_mass_alone": 0.0071, "by_their_bonds_alone": 0.0017, "in_the_pure_crystal": 1.9}, "1 THz": {"by_the_defects": 0.22, "by_their_mass_alone": 0.17, "by_their_bonds_alone": 0.037, "in_the_pure_crystal": 5.0}, "1.5 THz": {"by_the_defects": 3.5, "by_their_mass_alone": 2.6, "by_their_bonds_alone": 0.38, "in_the_pure_crystal": 11}, "2 THz": {"by_the_defects": 26, "by_their_mass_alone": 16, "by_their_bonds_alone": 5.8, "in_the_pure_crystal": 44}, "3 THz": {"by_the_defects": 12, "by_their_mass_alone": 9.6, "by_their_bonds_alone": 3.5, "in_the_pure_crystal": 70}, "4 THz": {"by_the_defects": 4.3, "by_their_mass_alone": 3.1, "by_their_bonds_alone": 0.5, "in_the_pure_crystal": 130}}}, "lowest_resonance": "none up to 4.3 THz, below which over 90% of the pure crystal's heat is carried", "the_guest's_neighbours": [{"to": "4 As", "distance_Å": 2.6, "stretching_constant_eV_per_Å2": 6.6}], "Ga's_neighbours_in_the_pure_crystal": [{"to": "4 As", "distance_Å": 2.46, "stretching_constant_eV_per_Å2": 5.9}], "principal_stiffnesses_against_moving_that_atom_alone_eV_per_Å2": {"Sn": [10.7, 10.7, 10.7], "Ga in the pure crystal": [9.3, 9.3, 9.3]}}}, "agreement": "At 300 K, 1e20 of these defects per cm³ lower the mean conductivity by 18% in r²SCAN, 19% in HSE06 and 17% in PBEsol. So the methods agree closely on the added resistivity, whose largest value is 1.14 times the smallest. Beside that of the Ga that it replaces, the guest's mean stiffness is 18% higher in r²SCAN, 18% higher in HSE06 and 14% higher in PBEsol. In every method the change of mass alone scatters more than that of the bonds. None of them has a resonance in the range that was searched.", "structure": {"host": {"cell_in_Å": {"r²SCAN": {"a": 5.672}, "HSE06": {"a": 5.667}, "PBEsol": {"a": 5.683}}, "sites_in_r²SCAN": [["Ga", "4a", 0.0, 0.0, 0.0], ["As", "4c", 0.25, 0.25, 0.25]], "starting_structure": "a measured one from the Crystallography Open Database"}, "the_guest's_place_in_r²SCAN_as_fractions_of_the_cell": [0.0, 0.0, 0.0], "nearby_atoms_in_r²SCAN_in_Å_from_the_guest_with_x_along_a_and_y_in_the_plane_of_a_and_b": [["Sn", 0.0, 0.0, 0.0], ["As", 1.5, 1.5, 1.5], ["As", -1.5, -1.5, 1.5], ["As", -1.5, 1.5, -1.5], ["As", 1.5, -1.5, -1.5], ["Ga", 2.88, 2.88, -0.03], ["Ga", -2.87, -2.87, -0.03], ["Ga", -2.87, -0.02, -2.88], ["Ga", 0.03, 2.88, -2.88], ["Ga", 2.88, -0.02, 2.87], ["Ga", 0.03, -2.87, 2.87], ["Ga", 2.88, -2.87, 0.02], ["Ga", -0.02, -2.87, -2.88], ["Ga", 2.88, 0.03, -2.88], ["Ga", -2.87, 2.88, 0.02], ["Ga", -2.87, 0.03, 2.87], ["Ga", -0.02, 2.88, 2.87]]}, "notes": {"on all the methods": ["These values are for this defect alone, spread at random, with no clusters or precipitates. The higher concentrations may be far more than the crystal can dissolve.", "A charged defect comes with free carriers or with other defects that balance its charge, and their own scattering is left out, as is any heat that carriers conduct. For a shallow dopant, the free carriers can scatter more than the dopant does.", "The charge's pull on the ions is included only within the supercell. In 16 tests in r²SCAN, carrying it on to 11 Å by Coulomb's law typically raised the added resistivity by about 10% (from −4 to +21%), so it's probably a little low here, unless other charges screen that pull. The rates at the lowest frequencies typically rose by half, and at most nearly threefold, while some others fell. In 56 more tests it moved the lowest resonance by over 10% in about a tenth, and at most by a factor of two.", "Spin–orbit coupling is left out.", "In r²SCAN, the added resistivity at 1e20 per cm³ changes by 0.88% without the finest mesh of wavevectors, by relaxation times, and by 9.9% if the second neighbours' own force constants come from the strain alone.", "The pure crystal's own force constants and scattering rates were calculated once beforehand, in 113 core-hours, which the runs below leave out.", "VASP prints its BRMIX warning once in a charged cell's first, rough run, since that starts from neutral atoms' density. That one is harmless."]}, "run_times": ["r²SCAN relaxation in VASP, 2 runs (64 to 216 atoms): 500 to 627 s each on 32 vCPUs (AMD EPYC).", "r²SCAN relaxation in VASP (64 atoms): 103 s on 16 vCPUs (AMD EPYC).", "r²SCAN force constants in VASP (64 atoms): 809 s on 16 vCPUs (AMD EPYC).", "the change in the force constants, and the supercell's stability, 4 runs: 1 to 2 s each on 4 vCPUs (AMD EPYC, Intel Xeon).", "r²SCAN force constants in VASP, 2 runs (216 atoms): 1,330 to 1,338 s each on 32 vCPUs (AMD EPYC).", "the T-matrix, and the Boltzmann equation in phono3py, 3 runs: 302 to 344 s each on 16 vCPUs (AMD EPYC, Intel Xeon).", "the scattering's phase shifts, for any resonances, 3 runs: 80 to 102 s each on 16 vCPUs (AMD EPYC).", "HSE06 relaxation in VASP (64 atoms): 393 s on 16 vCPUs (AMD EPYC).", "HSE06 force constants in VASP (64 atoms): 1,279 s on 16 vCPUs (Intel Xeon).", "PBEsol relaxation in VASP (64 atoms): 53 s on 16 vCPUs (Intel Xeon).", "PBEsol force constants in VASP (64 atoms): 195 s on 16 vCPUs (AMD EPYC)."]}